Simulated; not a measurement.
{"formula": "HfCoSb", "space_group": "F-43m", "property": "relaxed structure and ground state", "method": {"name": "r²SCAN0", "program": "dft", "in_general": "The crystal is relaxed with density functional theory in a plane-wave PAW code, using r²SCAN0, a hybrid of r²SCAN with a quarter of exact exchange, with spin. DFT starts from a learned potential's guess (PET-MAD or PET-OMat) where that lies near the starting structure, and from the starting structure too where the guess goes far. A few collinear magnetic orders are tried wherever a moment survives, and the relaxation keeps the starting symmetry unless such an order lowers it. All this is at 0 K, for perfectly ordered crystals, without zero-point energy, spin–orbit coupling, a Hubbard U or long-range dispersion forces. Here r²SCAN relaxes each crystal first and searches its magnetic orders. r²SCAN0 then relaxes it again on a coarser k-mesh, and its energy is corrected to the usual mesh by the change that r²SCAN shows between the two. In HSE06, where we tested it, that leaves an error of about 2 meV per atom in an insulator, and up to 20 in a metal. Where both functionals give a crystal no moments and a gap of over 0.15 eV, and r²SCAN shows that the coarser mesh displaces its structure, that is corrected in the same way.", "caveats": ["Here k is in the reciprocal axes of the conventional cell. r²SCAN0 is meant for wide gaps. In our tests, those that it put under 5 eV were 0.8 eV too wide on average.", "The hcp Co that was compared keeps the crystal's symmetry. In our tests in HSE06, a state of its d orbitals with lower symmetry lay up to 0.11 eV per atom below that, though still above fcc Co."]}, "notes": ["The hcp Co that was compared keeps the crystal's symmetry. In our tests in HSE06, a state of its d orbitals with lower symmetry lay up to 0.11 eV per atom below that, though still above fcc Co."], "structure": {"cell": {"a": 5.985}, "sites": [["Hf", "4a", 0, 0, 0], ["Co", "4c", 0.25, 0.25, 0.25], ["Sb", "4b", 0.5, 0.5, 0.5]], "relaxed_in": "r²SCAN0", "starting_structure": "a calculated one from the Open Quantum Materials Database", "before_relaxation": {"space_group": "F-43m", "cell": {"a": 6.026}, "sites": [["Hf", "4a", 0, 0, 0], ["Co", "4c", 0.25, 0.25, 0.25], ["Sb", "4b", 0.5, 0.5, 0.5]]}}, "values": {"volume_Å3_per_atom": 17.87, "density_g_per_cm3": 11.13, "formation_energy_eV_per_atom": -0.56, "band_gap_eV": 2.27, "least_direct_gap_eV": 3.35, "magnetic_order": "none"}, "notes_on_the_results": {"notes": ["Relaxed HfCoSb: space group F-43m, 3 atoms in the primitive cell, 17.87 Å³ per atom, 11.13 g/cm³", "Neighbours: Hf has 4 Co at 2.59 Å and 6 Sb at 2.99 Å. Co has 4 Sb at 2.59 Å and 4 Hf at 2.59 Å. Sb has 4 Co at 2.59 Å and 6 Hf at 2.99 Å.", "Formation energy: −0.560 eV per atom, from hcp Hf (space group P6_3/mmc), hcp Co (space group P6_3/mmc, antiferromagnetic in the lowest state that our search found in r²SCAN0, unlike the real metal) and rhombohedral Sb (space group R-3m).", "Magnetism: no moments. No lower state with moments came from a search in r²SCAN, or from a start with high spins in r²SCAN0.", "r²SCAN had relaxed the crystal to 18.26 Å³ per atom.", "Band gap (r²SCAN0): 2.27 eV, indirect, from Γ to X. The least direct gap is 3.35 eV, at a point near k = (0.29, 0, 0). On this structure r²SCAN's gap is 1.32 eV, from L to X, and its least direct gap is 2.10 eV. Here k is in the reciprocal axes of the conventional cell. r²SCAN0 is meant for wide gaps. In our tests, those that it put under 5 eV were 0.8 eV too wide on average."]}, "run_times": {"this_calculation": ["The learned potential PET-OMat, first guess at the structure, which DFT may not use (3 atoms): 12 s on 4 vCPUs (AMD EPYC).", "r²SCAN single point, 4 runs (3 atoms): from 3 s (5×5×5 k-mesh) to 4 s (1,024 k-points) on 4 vCPUs (AMD EPYC), summing to 15 s.", "r²SCAN relaxation (3 atoms, 6×6×6 k-mesh, 4 steps): 5 s on 4 vCPUs (AMD EPYC).", "r²SCAN0 single point, 2 runs (3 atoms, 5×5×5 k-mesh): 7 s and 12 s (spin-polarised) on 16 vCPUs (AMD EPYC).", "r²SCAN0 single point (3 atoms, 5×5×5 k-mesh, spin-polarised): 23 s on 16 vCPUs (AMD EPYC).", "r²SCAN0 relaxation (3 atoms, 5×5×5 k-mesh, 4 steps): 9 s on 16 vCPUs (AMD EPYC).", "r²SCAN single point with band energies, 2 runs (3 atoms, 6×6×6 k-mesh): 4 s (bands at 45 k-points) and 4 s (bands at 23 k-points) on 4 vCPUs (AMD EPYC).", "r²SCAN0 single point with band energies (3 atoms, 7×7×7 k-mesh, bands at 4 k-points): 22 s on 16 vCPUs (Intel Xeon).", "Together these used 22 vCPU-minutes."]}}